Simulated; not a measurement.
{"formula": "Sr4Pd3Zn", "space_group": "Pmm2", "property": "plasma frequency and Fermi velocity", "method": {"name": "r²SCAN", "program": "The DFT code and BoltzTraP2 26.3.1", "known_error": "In our tests on 28 metals, its plasma frequencies missed the measured ones by 13% in the median and were mostly too high, most of all in the magnets Fe and FeSn, at 1.7 and 2.6 times the measured."}, "notes": ["BoltzTraP2 interpolated the bands from 420 irreducible k-points. The sums over the Fermi surface are at 300 K, without spin–orbit coupling. The plasma frequency is Drude's, unscreened. All electrons are taken to have one mean free path λ, which isn't calculated. Correlations that make electrons heavier are left out."], "values": {"plasma_frequency_eV": 3.2, "rms_fermi_velocity_1e5_m_per_s": 4.51, "resistivity_times_mean_free_path_1e-16_ohm_m2": 25.6, "lowest_plasma_frequency_eV": 2.46, "highest_plasma_frequency_eV": 3.93, "resistivity_times_mean_free_path_along_best_axis_1e-16_ohm_m2": 18.4, "resistivity_times_mean_free_path_along_worst_axis_1e-16_ohm_m2": 40.2}, "structure": {"cell": {"a": 4.344, "b": 4.513, "c": 11.562}, "sites": [["Sr", "1a", 0, 0, 0], ["Sr", "1b", 0, 0.5, 0.2945], ["Sr", "1c", 0.5, 0, 0.5097], ["Sr", "1d", 0.5, 0.5, 0.7736], ["Pd", "1a", 0, 0, 0.7157], ["Pd", "1b", 0, 0.5, 0.5707], ["Pd", "1c", 0.5, 0, 0.1977], ["Zn", "1d", 0.5, 0.5, 0.0903]], "relaxed_in": "r²SCAN", "starting_structure": "a calculated one from the Alexandria database"}, "ground_state": {"method": "r²SCAN", "program": "dft", "energy_above_hull_meV_per_atom": 21, "magnetic_order": "none"}, "notes_on_the_results": {"notes": ["The plasma frequency is 3.93 eV along b, 3.03 along a and 2.46 along c, with a root mean square of 3.20. On their own k-mesh, these sums have 0.55 states per eV and atom at the Fermi level.", "The resistivity times λ is 18.4 × 10⁻¹⁶ Ω m² along b, 26.4 along a and 40.2 along c, with a harmonic mean of 25.6."]}, "run_times": {"this_property": ["r²SCAN single point with band energies (8 atoms, 196 k-points, bands at 72 k-points): 36 s on 4 vCPUs (AMD EPYC).", "r²SCAN single point with band energies, 4 runs (8 atoms, 196 k-points): from 12 s (bands at 168 k-points) to 21 s (bands at 320 k-points) on 16 vCPUs (AMD EPYC), summing to 73 s.", "BoltzTraP2, band interpolation and Boltzmann transport, 3 runs (8 atoms): from 4 s (3 bands, 72 irreducible k-points) to 5 s (4 bands, 420 irreducible k-points) on 4 vCPUs (AMD EPYC), summing to 13 s.", "Together these used 23 vCPU-minutes."]}}